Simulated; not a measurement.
{"formula": "FeScF6", "space_group": "R-3", "property": "effective masses", "method": {"name": "r²SCAN+U without spin–orbit coupling or phonons, as the bare bands' conductivity masses, averaged over each edge's carriers at 300 K", "program": "The DFT code and BoltzTraP2 26.3.1"}, "notes": ["A carrier's mass is the harmonic mean over directions.", "The distance to the next band is the least at one k-point, among the states within 0.1 eV of the edge.", "The moments are held in their order, which a real crystal may have lost at 300 K. Another order, even of nearly the same energy, can halve or double a heavy mass.", "Values are capped at 50 mₑ. A heavier mass is only rough, and the interpolation's noise can make it far too light.", "These masses can depend strongly on the U, and with the same U two codes differed by a quarter in one of our tests. Real carriers in such a crystal may hop as small polarons, which are left out.", "The remaining notes are on the crystal's structure and ground state.", "In our tests on five chlorides and bromides, the gap in r²SCAN with a U was up to 1.5 eV too narrow. We have tested no fluoride, whose gap may be several eV too narrow.", "r²SCAN+U can choose the wrong magnetic order, or give one to a crystal that really has none."], "caution": "Some of these results are doubtful; see the notes after them.", "values": {"electron_mass_mₑ": 39, "electron_masses_by_direction_mₑ": {"in the ab plane": 26, "along c": "over 50"}, "electron_density_of_states_mass_mₑ": 45, "effective_density_of_conduction_states_at_300_K_per_cm3": 7.5e+21, "distance_to_the_next_conduction_band_of_its_spin_eV": 0.0, "hole_mass_mₑ": 21, "hole_masses_by_direction_mₑ": {"in the ab plane": 15, "along c": "over 50"}, "hole_density_of_states_mass_mₑ": 21, "effective_density_of_valence_states_at_300_K_per_cm3": 2.4e+21, "distance_to_the_next_valence_band_of_its_spin_eV": 0.0}, "structure": {"cell": {"a": 5.321, "c": 13.724}, "sites": [["Fe", "3a", 0, 0, 0], ["Sc", "3b", 0, 0, 0.5], ["F", "18f", 0.0076, 0.4121, 0.7483]], "relaxed_in": "r²SCAN+U (U = 2.5 eV on Fe)", "starting_structure": "a calculated one, made by putting other elements into a structure from the Materials Project or the Crystallography Open Database and relaxing it with the learned potential PET-OMat"}, "ground_state": {"method": "r²SCAN+U", "program": "dft", "energy_above_hull_meV_per_atom": 8, "magnetic_order": "antiferromagnetic"}, "notes_on_the_results": {"notes": ["Electrons: 26.1 mₑ in the ab plane and 6500 along c, with a harmonic mean of 39.0. Their density-of-states mass, with all bands and valleys, is 44.6 mₑ. At the edge's own wavevector, the next band of its spin lies 0.09 eV higher. Among the states within 0.1 eV of the edge, that vertical distance falls to zero.", "Holes: 15.3 mₑ in the ab plane and 110 along c, with a harmonic mean of 21.4. Their density-of-states mass, with all bands and valleys, is 21.2 mₑ. At the edge's own wavevector, the next band of its spin lies 0.12 eV lower. Among the states within 0.1 eV of the edge, that vertical distance falls to zero.", "The magnetic cell is twice as large as the crystal's primitive cell. That folds the bands, so the next band can be the same one, brought from another wavevector.", "A check of the slopes at some points suggests that the interpolation makes the electrons about 8% too heavy."], "on_the_method": {"known_error": "We have no test on magnets or on bands as narrow as its electrons' and holes', whose masses depend strongly on the functional and the U, and whose real carriers often hop as small polarons."}}, "run_times": {"this_property": ["r²SCAN+U single point with band energies, 4 runs (16 atoms, 196 k-points, spin-polarised): from 17 s (bands at 46 k-points) to 32 s (bands at 320 k-points) on 16 vCPUs (AMD EPYC), summing to 1.8 min.", "BoltzTraP2, band interpolation and Boltzmann transport (16 atoms, 10 bands, 185 irreducible k-points): 6 s on 4 vCPUs (Intel Xeon).", "Together these used 29 vCPU-minutes."]}}